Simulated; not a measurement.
{"formula": "Cu3Au2Be2", "space_group": "C2/m", "property": "electric field gradients and quadrupole couplings", "method": {"name": "r²SCAN", "program": "dft", "known_error": "These runs use's own PAW data, which differ from the ground state's."}, "notes": ["The gradients are for atoms at rest. Vzz is the tensor's principal value of largest size. A coupling is the size of eQVzz/h, for the isotope's tabulated quadrupole moment Q (Stone, IAEA, INDC(NDS)-0833, 2021). A site's number counts its element's sites in the structure's order.", "Spin–orbit coupling is left out, which can move the gradients at and beside Au. In our tests it moved some heavy elements' by next to nothing, and Bi's in Bi₂Se₃ by over half."], "caution": "Some of these results are doubtful; see the notes after them.", "values": {"sites": {"Cu1": {"Vzz_1e21_V_per_m2": -2.08, "asymmetry": 0.13, "isotope": "63Cu", "quadrupole_coupling_size_MHz": 11.1, "highest_NQR_line_MHz": 5.56}, "Cu2": {"Vzz_1e21_V_per_m2": 1.58, "asymmetry": 0.66, "isotope": "63Cu", "quadrupole_coupling_size_MHz": 8.41, "highest_NQR_line_MHz": 4.5}, "Au": {"Vzz_1e21_V_per_m2": -18.6, "asymmetry": 0.44, "Vzz_axis": "towards a neighbouring Cu", "isotope": "197Au", "quadrupole_coupling_size_MHz": 245, "highest_NQR_line_MHz": 127}, "Be": {"Vzz_1e21_V_per_m2": 0.18, "asymmetry": 0.27, "isotope": "9Be", "quadrupole_coupling_size_MHz": 0.236, "highest_NQR_line_MHz": 0.119}}}, "structure": {"cell": {"a": 8.151, "b": 3.586, "c": 6.158, "beta": 108.68}, "sites": [["Cu", "2a", 0, 0, 0], ["Cu", "4i", 0.1315, 0, 0.4355], ["Au", "4i", 0.3713, 0, 0.2276], ["Be", "4i", 0.3357, 0, 0.8066]], "relaxed_in": "r²SCAN", "starting_structure": "a calculated one from the Alexandria database"}, "ground_state": {"method": "r²SCAN", "program": "dft", "energy_above_hull_meV_per_atom": 6, "magnetic_order": "none"}, "notes_on_the_results": {"notes": ["By Löwdin's projections in the DFT code, Au's d orbitals hold 9.58 electrons, and dxy + dx²−y² − (dxz + dyz)/2 − dz² is +0.05, with z along the axis of Vzz. These counts move charge from anions to cations, so they compare only between sites with like neighbours, and to about 0.03 electron. A positive imbalance makes Vzz more positive, but uneven p orbitals, which aren't counted, often outweigh it.", "The gradient at Au is less sure than the known error says. Those of linear gold(I) were 11 to 38% too small, and those of square-planar gold(III) up to 1.9 mm/s off, most of all where the measured one is near zero.", "At Cu1, Cu2 and Be, a coarser mesh of k-points may change the gradient by up to a quarter, or by 0.04 × 10²¹ V/m² where it is small."]}, "run_times": {"this_property": ["r²SCAN single point with electric field gradients (7 atoms, 4,608 k-points): 23 s on 16 vCPUs (Intel Xeon).", "r²SCAN single point with electric field gradients on a coarser k-mesh as a check (7 atoms, 2,304 k-points): 2.6 min on 4 vCPUs (Intel Xeon).", "r²SCAN single point (7 atoms, 1,152 k-points): 23 s on 16 vCPUs (Intel Xeon).", "Together these used 23 vCPU-minutes."]}}